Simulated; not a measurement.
{"formula": "Rb", "space_group": "I4_1/amd", "property": "relaxed structure and formation energy", "method": {"name": "r²SCAN", "program": "dft", "known_error": "On elements in our tests, it missed measured volumes by 1.5% on average. Its competing phases and elements may have used any of our builds. Put on one zero, their energies agreed within 0.13 meV per atom in nine of ten, but about one magnetic run in fifty ended in another state."}, "notes": ["A learned potential took the relaxation's first steps, and DFT finished it. No distortion of lower symmetry was looked for, except any that an order of spins or orbitals brings, so the crystal may be unstable against one.", "The hull is built from a list of measured and predicted phases of these elements, in the same method. Most of those were relaxed by a learned potential and then loosely by DFT, which in a few left the potential's cell as it was.", "The states at the Fermi level are averaged over about 0.1 eV.", "The formation energy is relative to bcc Rb."], "structure": {"origin_choice": 2, "cell": {"a": 4.732, "c": 17.42}, "sites": [["Rb", "4a", 0, 0.75, 0.125]], "relaxed_in": "r²SCAN", "before_relaxation": {"source": "a calculated one from the Materials Project", "space_group": "I4_1/amd", "origin_choice": 2, "cell": {"a": 4.758, "c": 16.977}, "sites": [["Rb", "4a", 0, 0.75, 0.125]]}}, "values": {"formation_energy_eV_per_atom": 0.061, "energy_above_hull_meV_per_atom": 61, "cohesive_energy_eV_per_atom": 0.69, "band_gap_eV": 0.0, "states_at_fermi_level_per_eV_per_atom": 0.88, "unenhanced_sommerfeld_coefficient_mJ_per_K2_per_mol_of_atoms": 2.08, "density_g_per_cm3": 1.46, "volume_Å3_per_atom": 97.5, "magnetic_order": "none", "dimensions_of_bonding": 3, "is_polar": false, "nearest_neighbours_Å": {"Rb–Rb": 4.73}, "neighbours": {"Rb": "8 Rb (4 at 4.73 and 4 at 4.96 Å)"}}, "measured": ["Measured on Rb (Im-3m): Sommerfeld coefficient 2.41 mJ/(K²·mol of atoms) (low-temperature calorimetry).", "Measured on Rb (Im-3m): band gap 0 eV (a metal, no gap).", "Measured on Rb (Im-3m): cohesive energy 82 kJ/mol (sublimation energy).", "Measured on Rb (Im-3m): cohesive energy 82.2 kJ/mol, or 0.852 eV per atom (enthalpy of atomization at 298 K).", "Measured on Rb (Im-3m): cohesive energy 0.852 eV per atom (0 K).", "Measured on Rb (bcc, Im-3m): density 1532 kg/m³, or 1.532 g/cm³ (293 K).", "Measured on Rb (bcc, Im-3m): density 1532 kg/m³ (293 K).", "Measured on Rb (bc cubic, Im-3m): density 1.53 g/cm³ (293 K).", "Measured on Rb (Im-3m): volume 88.14 Å³/atom (77 K, diffraction).", "Measured on Rb (Im-3m): volume 88.37 Å³/atom (77 K, diffraction).", "Measured on Rb (Im-3m): volume 87.10 Å³/atom (5 K, diffraction)."], "notes_on_the_results": {"notes": ["Another structure of this formula, a measured one (COD 9012877) in space group Im-3m, lies 61 meV per atom below the crystal. That structure has a formation energy of 0.001 eV per atom and 95.0 Å³ per atom, and is listed with 1 atom in its primitive cell. On its own mesh of k-points, that structure's gap is zero in r²SCAN.", "No moments survive from a start with parallel spins."]}, "run_times": {"relaxation_and_ground_state": ["r²SCAN single point (2 atoms, 75 k-points, spin-polarised): 8 s on 4 vCPUs (AMD EPYC).", "r²SCAN relaxation, 2 runs (2 atoms, 5 steps): 14 s (512 k-points) and 25 s (1,125 k-points) on 4 vCPUs (AMD EPYC).", "r²SCAN single point with band energies (2 atoms, 243 k-points, bands at 127 k-points): 9 s on 4 vCPUs (AMD EPYC).", "Together these used 3.7 vCPU-minutes."]}}